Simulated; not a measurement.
{"formula": "Y3AlO6", "space_group": "Cmc2_1", "property": "Raman spectrum", "method": {"name": "harmonic modes at Γ, from force constants, Born charges and Raman tensors by perturbation theory in r²SCAN, with Placzek's formula for a powder's areas at 532 nm and 300 K, off resonance", "program": "The DFT code, with our own scripts for the modes, their symmetries and their areas", "known_error": "In our tests on 40 insulators, half of 110 measured Raman lines were met within 1.4%, and nine in ten within 7%; the line of largest area was the one that is measured strongest in 8 of 10 crystals (whose spectra we took from memory), and no efficiency was set against a measured one."}, "notes": ["Strongest means of largest area. Widths aren't calculated, and a narrow line may stand taller.", "Only a few kinds of bond are examined in naming a mode's motion, so it may also stretch others.", "Stability away from Γ wasn't calculated.", "The remaining notes are on the crystal's structure and ground state.", "The gap in r²SCAN is typically 20 to 30% too narrow, by our tests."], "caution": "Some of these results are doubtful; see the notes after them.", "values": {"lines_allowed_by_symmetry": 57, "strongest_line_cm-1": 447, "strongest_line_percent_of_area": 10, "strongest_line_efficiency_1e-9_per_cm_per_sr": 16, "total_efficiency_1e-9_per_cm_per_sr": 160, "lines": [{"frequency_cm-1": 100, "symmetry": "A2", "area_percent_of_strongest": "<1", "kinetic_energy_and_motion": "Y 83%"}, {"frequency_cm-1": 133, "symmetry": "B1", "area_percent_of_strongest": 9, "kinetic_energy_and_motion": "Y 94%"}, {"frequency_cm-1": 144, "symmetry": "B1", "area_percent_of_strongest": 7, "kinetic_energy_and_motion": "Y 90%"}, {"frequency_cm-1": 145, "symmetry": "A1", "area_percent_of_strongest": 48, "kinetic_energy_and_motion": "Y 74%, O 24%"}, {"frequency_cm-1": 150, "symmetry": "B2", "area_percent_of_strongest": 12, "kinetic_energy_and_motion": "Y 93%"}, {"frequency_cm-1": 157, "symmetry": "A2", "area_percent_of_strongest": 1, "kinetic_energy_and_motion": "Y 93%"}, {"frequency_cm-1": 168, "symmetry": "A2", "area_percent_of_strongest": 8, "kinetic_energy_and_motion": "Y 67%, O 32%"}, {"frequency_cm-1": 173, "symmetry": "A1", "area_percent_of_strongest": 11, "kinetic_energy_and_motion": "Y 95%"}, {"frequency_cm-1": 180, "symmetry": "B2", "area_percent_of_strongest": "<1", "kinetic_energy_and_motion": "Y 95%"}, {"frequency_cm-1": 183, "symmetry": "A1", "area_percent_of_strongest": 41, "kinetic_energy_and_motion": "O 66%, Y 30%; stretches Y–O"}, {"frequency_cm-1": 186, "symmetry": "A1", "area_percent_of_strongest": 20, "kinetic_energy_and_motion": "Y 66%, O 17%, Al 17%"}, {"frequency_cm-1": 193, "symmetry": "A2", "area_percent_of_strongest": 15, "kinetic_energy_and_motion": "Y 84%"}, {"frequency_cm-1": 209, "symmetry": "B1", "area_percent_of_strongest": 8, "kinetic_energy_and_motion": "O 45%, Y 37%, Al 18%; shifts AlO₄ groups"}, {"frequency_cm-1": 219, "symmetry": "B2", "area_percent_of_strongest": 8, "kinetic_energy_and_motion": "Y 54%, O 28%, Al 18%"}, {"frequency_cm-1": 227, "symmetry": "A2", "area_percent_of_strongest": 7, "kinetic_energy_and_motion": "O 46%, Y 43%"}, {"frequency_cm-1": 238, "symmetry": "B2", "area_percent_of_strongest": 2, "kinetic_energy_and_motion": "Y 67%, O 24%"}, {"frequency_cm-1": 245, "symmetry": "B1", "area_percent_of_strongest": 2, "kinetic_energy_and_motion": "O 96%; turns AlO₄ groups"}, {"frequency_cm-1": 257, "symmetry": "A1", "area_percent_of_strongest": 20, "kinetic_energy_and_motion": "O 52%, Y 35%"}, {"frequency_cm-1": 259, "symmetry": "A2", "area_percent_of_strongest": 33, "kinetic_energy_and_motion": "O 81%; turns AlO₄ groups"}, {"frequency_cm-1": 261, "symmetry": "B2", "area_percent_of_strongest": 2, "kinetic_energy_and_motion": "Y 59%, O 24%, Al 17%"}, {"frequency_cm-1": 281, "symmetry": "A1", "area_percent_of_strongest": 18, "kinetic_energy_and_motion": "O 59%, Y 30%"}, {"frequency_cm-1": 293, "symmetry": "B1", "area_percent_of_strongest": 7, "kinetic_energy_and_motion": "Y 83%"}, {"frequency_cm-1": 305, "symmetry": "A1", "area_percent_of_strongest": 8, "kinetic_energy_and_motion": "Y 68%, O 26%"}, {"frequency_cm-1": 309, "symmetry": "B2", "area_percent_of_strongest": "<1", "kinetic_energy_and_motion": "O 52%, Y 38%"}, {"frequency_cm-1": 310, "symmetry": "A2", "area_percent_of_strongest": 6, "kinetic_energy_and_motion": "O 83%; turns AlO₄ groups"}, {"frequency_cm-1": 329, "symmetry": "A1", "area_percent_of_strongest": 13, "kinetic_energy_and_motion": "O 80%; stretches Y–O"}, {"frequency_cm-1": 330, "symmetry": "B1", "area_percent_of_strongest": 15, "kinetic_energy_and_motion": "O 92%; stretches Y–O"}, {"frequency_cm-1": 349, "symmetry": "B2", "area_percent_of_strongest": 15, "kinetic_energy_and_motion": "O 89%; turns AlO₄ groups"}, {"frequency_cm-1": 353, "symmetry": "B1", "area_percent_of_strongest": 69, "kinetic_energy_and_motion": "O 96%; stretches Y–O"}, {"frequency_cm-1": 362, "symmetry": "B2", "area_percent_of_strongest": 27, "kinetic_energy_and_motion": "O 95%; bends AlO₄ groups"}, {"frequency_cm-1": 365, "symmetry": "B1", "area_percent_of_strongest": 21, "kinetic_energy_and_motion": "O 96%; turns AlO₄ groups"}, {"frequency_cm-1": 365, "symmetry": "A2", "area_percent_of_strongest": 9, "kinetic_energy_and_motion": "O 95%; stretches Y–O"}, {"frequency_cm-1": 365, "symmetry": "A1", "area_percent_of_strongest": 33, "kinetic_energy_and_motion": "O 92%; stretches Y–O"}, {"frequency_cm-1": 374, "symmetry": "A2", "area_percent_of_strongest": 4, "kinetic_energy_and_motion": "O 97%; stretches Y–O"}, {"frequency_cm-1": 400, "symmetry": "B1", "area_percent_of_strongest": 3, "kinetic_energy_and_motion": "O 80%, Al 18%; bends AlO₄ groups"}, {"frequency_cm-1": 401, "symmetry": "B2", "area_percent_of_strongest": 6, "kinetic_energy_and_motion": "O 74%, Al 23%; bends AlO₄ groups"}, {"frequency_cm-1": 403, "symmetry": "A1", "area_percent_of_strongest": 9, "kinetic_energy_and_motion": "O 83%; stretches Y–O"}, {"frequency_cm-1": 416, "symmetry": "A2", "area_percent_of_strongest": 22, "kinetic_energy_and_motion": "O 89%; stretches Y–O"}, {"frequency_cm-1": 429, "symmetry": "A1", "area_percent_of_strongest": 36, "kinetic_energy_and_motion": "O 93%; stretches Y–O"}, {"frequency_cm-1": 432, "symmetry": "B1", "area_percent_of_strongest": 66, "kinetic_energy_and_motion": "O 93%; stretches Y–O"}, {"frequency_cm-1": 447, "symmetry": "B2", "area_percent_of_strongest": 100, "kinetic_energy_and_motion": "O 98%; stretches Y–O"}, {"frequency_cm-1": 462, "symmetry": "A2", "area_percent_of_strongest": 2, "kinetic_energy_and_motion": "O 90%; bends AlO₄ groups"}, {"frequency_cm-1": 484, "symmetry": "A1", "area_percent_of_strongest": 17, "kinetic_energy_and_motion": "O 73%, Al 27%; bends AlO₄ groups"}, {"frequency_cm-1": 507, "symmetry": "B2", "area_percent_of_strongest": 7, "kinetic_energy_and_motion": "O 79%, Al 15%; bends AlO₄ groups"}, {"frequency_cm-1": 541, "symmetry": "B1", "area_percent_of_strongest": 1, "kinetic_energy_and_motion": "O 82%; bends AlO₄ groups"}, {"frequency_cm-1": 546, "symmetry": "B2", "area_percent_of_strongest": 2, "kinetic_energy_and_motion": "O 94%; stretches Y–O"}, {"frequency_cm-1": 580, "symmetry": "A1", "area_percent_of_strongest": 20, "kinetic_energy_and_motion": "O 95%; stretches Y–O"}, {"frequency_cm-1": 596, "symmetry": "A2", "area_percent_of_strongest": 91, "kinetic_energy_and_motion": "O 97%; stretches Y–O"}, {"frequency_cm-1": 627, "symmetry": "B2", "area_percent_of_strongest": 4, "kinetic_energy_and_motion": "O 92%; stretches Y–O"}, {"frequency_cm-1": 669, "symmetry": "A1", "area_percent_of_strongest": 40, "kinetic_energy_and_motion": "O 94%; stretches Al–O"}, {"frequency_cm-1": 673, "symmetry": "B2", "area_percent_of_strongest": 8, "kinetic_energy_and_motion": "O 80%, Al 19%; stretches Al–O"}, {"frequency_cm-1": 680, "symmetry": "B1", "area_percent_of_strongest": 8, "kinetic_energy_and_motion": "O 68%, Al 31%; stretches Al–O antisymmetrically"}, {"frequency_cm-1": 687, "symmetry": "B2", "area_percent_of_strongest": 8, "kinetic_energy_and_motion": "O 73%, Al 27%; stretches Al–O"}, {"frequency_cm-1": 706, "symmetry": "A1", "area_percent_of_strongest": 5, "kinetic_energy_and_motion": "O 59%, Al 40%; stretches Al–O antisymmetrically"}, {"frequency_cm-1": 718, "symmetry": "A2", "area_percent_of_strongest": 12, "kinetic_energy_and_motion": "O 62%, Al 37%; stretches Al–O antisymmetrically"}, {"frequency_cm-1": 733, "symmetry": "A1", "area_percent_of_strongest": 7, "kinetic_energy_and_motion": "O 59%, Al 41%; stretches Al–O antisymmetrically"}, {"frequency_cm-1": 757, "symmetry": "B2", "area_percent_of_strongest": 2, "kinetic_energy_and_motion": "O 64%, Al 36%; stretches Al–O antisymmetrically"}], "optical_modes_by_where_symmetry_allows_them": {"Raman": "13A2", "Raman and infrared": "16A1 + 12B1 + 16B2"}, "mean_electronic_permittivity": 3.68}, "structure": {"cell": {"a": 8.818, "b": 11.051, "c": 5.355}, "sites": [["Y", "4a", 0, 0.1032, 0], ["Y", "8b", 0.1927, 0.3941, 0.0447], ["Al", "4a", 0, 0.3056, 0.5813], ["O", "4a", 0, 0.2864, 0.2539], ["O", "4a", 0, 0.4548, 0.7065], ["O", "8b", 0.153, 0.238, 0.7453], ["O", "8b", 0.1605, 0.0157, 0.2738]], "relaxed_in": "r²SCAN", "starting_structure": "a calculated one from the Materials Project"}, "ground_state": {"method": "r²SCAN", "program": "dft", "energy_above_hull_meV_per_atom": 15, "magnetic_order": "none"}, "notes_on_the_results": {"notes": ["The line at 596 cm⁻¹ is 91% as strong as the strongest, so a small error could make them change places.", "In the vibration at 447 cm⁻¹, with the largest move of an atom taken as 0.1 Å, the first-order changes of length include −0.07 to +0.07 Å for Y–O (2.18 to 2.57 Å long, and changing most at 2.28).", "Polar modes are given at their transverse frequencies, with only the Raman area that is scattered within about 15 cm⁻¹ of those. Their longitudinal and oblique waves scatter at other frequencies, up to 800 cm⁻¹, and are left out of the lines, the total and the shares.", "The remaining notes are on the crystal's structure and ground state.", "Learned potentials relaxed some other structures of this formula and put them higher, and DFT didn't calculate them, so one may still be lower."]}, "run_times": {"this_property": ["r²SCAN DFPT Γ-point phonons, permittivity and Born charges with their ground state (20 atoms, 48 k-points, further k-points of its own for the field's response): 39 s on 16 vCPUs (AMD EPYC).", "r²SCAN DFPT Raman tensors and χ⁽²⁾ with their ground state (20 atoms, 3×3×3 k-mesh, 36-point k-mesh for the density and further k-points of its own for the field's response): 67 s on 16 vCPUs (AMD EPYC).", "Together these used 28 vCPU-minutes."]}}